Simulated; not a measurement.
{"formula": "MnTeCl6", "space_group": "C2/m", "property": "band gap", "method": {"name": "HSE06, without phonons or spin–orbit coupling, but for the values that name the coupling", "program": "dft", "known_error": "We have no test on such magnets, and in our tests on 44 magnetic insulators of 3d metals HSE06 missed the measured gap by 0.7 eV on average."}, "notes": ["Whether the gap is direct is judged in the zone of the magnetic cell, which is twice as large as the crystal's primitive cell and folds its bands.", "Excitations within a partly filled d shell can absorb light far below this gap.", "That is with the moments along c, and is only an estimate, since a magnet's band edges may be other states in the two methods.", "The remaining notes are on the crystal's structure and ground state.", "r²SCAN+U+rVV10 can choose the wrong magnetic order, or give one to a crystal that really has none."], "values": {"band_gap_eV": 3.4, "gap_type": "indirect", "least_direct_gap_eV": 3.44, "band_gap_with_spin_orbit_eV": 3.15, "sizes_of_the_largest_moments_within_atomic_spheres_μB": {"Mn": 4.5}}, "structure": {"cell": {"a": 6.245, "b": 10.799, "c": 6.527, "beta": 85.46}, "sites": [["Mn", "2a", 0, 0, 0], ["Te", "2c", 0, 0, 0.5], ["Cl", "4i", 0.3173, 0, 0.2258], ["Cl", "8j", 0.1583, 0.1582, 0.7389]], "relaxed_in": "r²SCAN+U+rVV10 (U = 1.7 eV on Mn)", "starting_structure": "a calculated one from the Alexandria database"}, "ground_state": {"method": "r²SCAN+U+rVV10", "program": "dft", "energy_above_hull_meV_per_atom": 87, "band_gap_eV": 2.84, "band_gap_with_spin_orbit_eV": 2.59, "magnetic_order": "antiferromagnetic"}, "notes_on_the_results": {"notes": ["The gap with spin–orbit coupling is HSE06's, less the 0.25 eV that the coupling takes from the gap in r²SCAN+U+rVV10 on this structure."]}, "run_times": {"this_property": ["HSE06 single point with band energies (16 atoms, 24 k-points, bands at 6 k-points, spin-polarised): 47 s on 16 vCPUs (Intel Xeon)."]}}